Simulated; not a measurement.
{"formula": "Ce2(CN2)NCl", "space_group": "Cmmm", "property": "effective masses", "method": {"name": "r²SCAN without spin–orbit coupling or phonons, as the bare bands' conductivity masses, averaged over each edge's carriers at 300 K", "program": "The DFT code and BoltzTraP2 26.3.1"}, "notes": ["A carrier's mass is the harmonic mean over directions.", "The distance to the next band is the least at one k-point, among the states within 0.1 eV of the edge.", "A density-of-states mass is that of one band with both spins which would hold as many carriers.", "The moments are held in their order, which a real crystal may have lost at 300 K. Another order, even of nearly the same energy, can halve or double a heavy mass.", "Values are capped at 50 mₑ. A heavier mass is only rough, and the interpolation's noise can make it far too light.", "Coordinates of k are in the reciprocal axes of the conventional cell.", "The remaining notes are on the crystal's structure and ground state.", "r²SCAN leaves the 4f electron of trivalent Ce at the Fermi level, which can make an insulator a metal. A partly filled 4f shell has several states in r²SCAN, and a calculation can end in one that is up to 0.1 eV per atom above the lowest.", "Beside the open 4f shell of trivalent Ce, Eu or Yb, the gap in r²SCAN usually opens at the 4f levels, and was 4 to 8 times too narrow in our tests on five oxides.", "r²SCAN can choose the wrong magnetic order, or give one to a crystal that really has none."], "caution": "Some of these results are doubtful; see the notes after them.", "values": {"electron_mass_mₑ": 5.5, "electron_masses_by_direction_mₑ": {"along a": 3.8, "along c": 4.8, "along b": 14}, "electron_density_of_states_mass_mₑ": 2.7, "effective_density_of_conduction_states_at_300_K_per_cm3": 1.1e+20, "conduction_bottom_at": "zone-boundary point k = (0, 1, 0)", "distance_to_the_next_conduction_band_of_its_spin_eV": 0.11, "distance_to_the_conduction_bottom_of_the_other_spin_eV": 0.11, "hole_mass_mₑ": 32, "hole_masses_by_direction_mₑ": {"along b": 24, "along c": 31, "along a": "over 50"}, "hole_density_of_states_mass_mₑ": 8.3, "effective_density_of_valence_states_at_300_K_per_cm3": 6e+20, "valence_top_at": "Γ", "distance_to_the_next_valence_band_of_its_spin_eV": 0.03, "distance_to_the_valence_top_of_the_other_spin_eV": 1.96}, "structure": {"cell": {"a": 9.445, "b": 13.356, "c": 3.887}, "sites": [["Ce", "4g", 0.2101, 0, 0], ["Ce", "4j", 0, 0.3649, 0.5], ["C", "4e", 0.25, 0.25, 0], ["N", "4h", 0.3438, 0, 0.5], ["N", "8p", 0.173, 0.3238, 0], ["Cl", "4j", 0, 0.1232, 0.5]], "relaxed_in": "r²SCAN", "starting_structure": "a measured one from the Crystallography Open Database"}, "ground_state": {"method": "r²SCAN", "program": "dft", "energy_above_hull_meV_per_atom": 0, "magnetic_order": "ferromagnetic", "kind_of_order_is_decided_in_this_method": false}, "notes_on_the_results": {"notes": ["Holes, whose edge lies at Γ: 23.7 mₑ along b, 31.2 along c and 51 along a, with a harmonic mean of 32.0. Their density-of-states mass, that of one band with both spins which would hold as many carriers as all their valleys do, is 8.31 mₑ. At the edge's own wavevector, the next band of its spin lies 0.18 eV lower. Among the states within 0.1 eV of the edge, that vertical distance falls to about 0.03 eV. The other spin's edge lies about 1.96 eV lower.", "The gap of these bands, 0.33 eV, is well under HSE06's, 2.05, so their edges may be other states than the real ones, or have other shapes.", "The conduction band may be cerium's 4f, which r²SCAN misplaces.", "The remaining notes are on the crystal's structure and ground state.", "The magnetic order is undecided, since an order that lay near or below parallel spins in rougher runs has no final run on this structure.", "A distortion to a lower symmetry shifts atoms by up to 0.02 Å, which is averaged out in the structure that is given."], "on_the_method": {"known_error": "We have no test on magnets or on bands as narrow as its electrons' and holes', whose masses depend strongly on the functional, and whose real carriers often hop as small polarons."}}, "run_times": {"this_property": ["r²SCAN single point with band energies, 6 runs (14 atoms, 150 k-points, spin-polarised): from 1.8 min to 5.8 min (both of those: bands at 65 k-points) on 16 vCPUs, summing to 22 min.", "BoltzTraP2, band interpolation and Boltzmann transport (14 atoms, 12 bands, 267 irreducible k-points): 10 s on 4 vCPUs (AMD EPYC).", "Together these used 5.8 vCPU-hours."]}}